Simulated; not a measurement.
{"series": "Wet etching of Sn(OH)₃–OGa(OH)₂(H₂O), with 3 further water molecules", "what_changes": "the etchant", "about": "These values are gathered from the members' own records, and the series may have further members that aren't given here. A pair of members is compared in the methods that have both. The methods disagree on it if two put it in opposite orders, each by more than any stated margin, and it's otherwise too close to tell if one is within that margin. Signs are counted likewise. A percentage is null where the mean size is within the margin. Agreement between methods doesn't show that they're right.", "quantities": [{"quantity": "the free-energy barrier at 25 °C, in kJ/mol, as the largest rise from the separate reactants, their complex or an intermediate", "methods_and_checks": ["Each cluster is a free molecule, whose name gives the bond that breaks after a dash, or as atoms 1 and 2 of its SMILES, and one step's rate isn't a film's etch rate. The functionals' values are def2-TZVPD single points by PySCF 2.15.1, in SMD water unless another continuum is named, on B3LYP-D4's structures, which a learned potential proposed, and with B3LYP-D4's vibrations. Any CCSD(T) is Psi4 1.11's DLPNO, with MP2's correction to the basis limit and ωB97M-V's solvation. The separate reactants are the cluster alone, and the etchant with its waters, each at 1 mol/L but for water, which is pure. Every method's barrier is along the path whose top is the lowest found by ωB97M-V, though it may start from a minimum beside that path, and every method's highest free energy is on that same path, which needn't be the lowest by the other methods. These calculations missed their check against measurements. ωB97M-V's barriers are 13 kJ/mol (17%) off on average for molecules in water, and order 49 of 53 clearly different pairs rightly, but its differences are about as far off as the measured ones are large. Against films' etch rates it's 27 kJ/mol (30%) off for Si, Ge and their compounds, and 44 (54%) too low for metals' oxides. It orders only 24 of 35 clear pairs of films rightly, and wrongly makes nitride faster than silica in dilute HF, and Ge slower than Si in H₂O₂.", "A metal starts with at most four neighbours here, fewer than it has in many solids, and so may react far more easily than its film. Its levels include its uptake of water, which is taken to be fast, so they aren't like for like with a nonmetal's. It can take up only the case's own few waters, which it shares with any second metal, so it may still have too few.", {"for": ["OH⁻", "H₃O⁺ (hydrolysis)"], "about": "Water's own path also runs in such a bath, so a barrier above water's doesn't mean that this etchant slows the step."}, {"for": ["HF with H₃O⁺", "HCl"], "about": "The etchant's parts start together, and the cost of bringing them together from a dilute bath is left out."}], "members": [{"member": "water", "note": "Hydrolysis.", "ωB97M-V": 54.2, "PBE0-D3(BJ)": 41.8, "r²SCAN-D4": 53.2, "LC-ωPBE-D3(BJ)": 50.5, "ωB97M-V in C-PCM": 51.8}, {"member": "OH⁻", "note": "Hydrolysis.", "ωB97M-V": 46.0, "PBE0-D3(BJ)": 42.5, "r²SCAN-D4": 45.9, "LC-ωPBE-D3(BJ)": 46.1, "ωB97M-V in C-PCM": 47.0}, {"member": "H₃O⁺ (hydrolysis)", "note": "Hydrolysis.", "ωB97M-V": 51.3, "PBE0-D3(BJ)": 44.7, "r²SCAN-D4": 47.7, "LC-ωPBE-D3(BJ)": 50.7, "ωB97M-V in C-PCM": 55.2}, {"member": "HF", "note": "Binding first.", "ωB97M-V": 51.9, "PBE0-D3(BJ)": 46.9, "r²SCAN-D4": 51.1, "LC-ωPBE-D3(BJ)": 50.1, "ωB97M-V in C-PCM": 59.9}, {"member": "F⁻", "note": "Binding first.", "ωB97M-V": 47.2, "PBE0-D3(BJ)": 43.2, "r²SCAN-D4": 46.7, "LC-ωPBE-D3(BJ)": 47.3, "ωB97M-V in C-PCM": 47.7}, {"member": "HF₂⁻", "note": "Binding first.", "ωB97M-V": 38.4, "PBE0-D3(BJ)": 33.4, "r²SCAN-D4": 38.7, "LC-ωPBE-D3(BJ)": 37.7, "ωB97M-V in C-PCM": 39.1}, {"member": "HF with H₃O⁺", "note": "Binding first. Its zero leaves out the coming together of HF and H₃O⁺ from a dilute bath, whose free energy is +21 kJ/mol by ωB97M-V at 1 mol/L, from three waters round each.", "ωB97M-V": 58.6, "PBE0-D3(BJ)": 53.8, "r²SCAN-D4": 58.6, "LC-ωPBE-D3(BJ)": 58.9, "ωB97M-V in C-PCM": 73.7}, {"member": "H₃PO₄", "note": "Binding first. Its record lists a doubt.", "ωB97M-V": 68.2, "PBE0-D3(BJ)": 61.5, "r²SCAN-D4": 58.0, "LC-ωPBE-D3(BJ)": 67.0, "ωB97M-V in C-PCM": 93.6}, {"member": "HCl", "note": "Binding first. Its zero leaves out the coming together of Cl⁻ and H₃O⁺ from a dilute bath, whose free energy is +22 kJ/mol by ωB97M-V at 1 mol/L, from three waters round each.", "ωB97M-V": 53.1, "PBE0-D3(BJ)": 47.6, "r²SCAN-D4": 51.0, "LC-ωPBE-D3(BJ)": 53.5, "ωB97M-V in C-PCM": 54.8}, {"member": "H₂O₂, keeping its O–O bond", "note": "Binding first.", "ωB97M-V": 53.7, "PBE0-D3(BJ)": 44.2, "r²SCAN-D4": 45.9, "LC-ωPBE-D3(BJ)": 48.2, "ωB97M-V in C-PCM": 66.4}, {"member": "oxalic acid", "note": "Binding first. Its record lists a doubt.", "ωB97M-V": 54.2, "PBE0-D3(BJ)": 48.1, "r²SCAN-D4": 55.0, "LC-ωPBE-D3(BJ)": 55.3, "ωB97M-V in C-PCM": 60.4}], "agreement": {"margin": 4.0, "all methods": {"on_each_member's_sign": {"agree": 11, "disagree": 0}, "on_each_pair's_order": {"agree": 28, "disagree": 4, "too_close_to_tell": 23}}, "PBE0-D3(BJ) against ωB97M-V": {"on_each_member's_sign": {"agree": 11, "disagree": 0}, "on_each_pair's_order": {"agree": 32, "disagree": 0, "too_close_to_tell": 23}, "mean_difference": -6.28, "mean_absolute_difference_as_percent_of_the_mean_size": 12.0, "mean_absolute_difference_in_changes_between_members_as_percent_of_their_mean_size": 33.6}, "r²SCAN-D4 against ωB97M-V": {"on_each_member's_sign": {"agree": 11, "disagree": 0}, "on_each_pair's_order": {"agree": 32, "disagree": 0, "too_close_to_tell": 23}, "mean_difference": -2.27, "mean_absolute_difference_as_percent_of_the_mean_size": 4.7, "mean_absolute_difference_in_changes_between_members_as_percent_of_their_mean_size": 45.0}, "LC-ωPBE-D3(BJ) against ωB97M-V": {"on_each_member's_sign": {"agree": 11, "disagree": 0}, "on_each_pair's_order": {"agree": 32, "disagree": 0, "too_close_to_tell": 23}, "mean_difference": -1.05, "mean_absolute_difference_as_percent_of_the_mean_size": 2.7, "mean_absolute_difference_in_changes_between_members_as_percent_of_their_mean_size": 25.9}, "ωB97M-V in C-PCM against ωB97M-V": {"on_each_member's_sign": {"agree": 11, "disagree": 0}, "on_each_pair's_order": {"agree": 39, "disagree": 0, "too_close_to_tell": 16}, "mean_difference": 6.62, "mean_absolute_difference_as_percent_of_the_mean_size": 13.5, "mean_absolute_difference_in_changes_between_members_as_percent_of_their_mean_size": 110.5}}}, {"quantity": "the path's highest free energy above the separate reactants at 25 °C, in kJ/mol", "methods_and_checks": ["Each cluster is a free molecule, whose name gives the bond that breaks after a dash, or as atoms 1 and 2 of its SMILES, and one step's rate isn't a film's etch rate. The functionals' values are def2-TZVPD single points by PySCF 2.15.1, in SMD water unless another continuum is named, on B3LYP-D4's structures, which a learned potential proposed, and with B3LYP-D4's vibrations. Any CCSD(T) is Psi4 1.11's DLPNO, with MP2's correction to the basis limit and ωB97M-V's solvation. The separate reactants are the cluster alone, and the etchant with its waters, each at 1 mol/L but for water, which is pure. Every method's barrier is along the path whose top is the lowest found by ωB97M-V, though it may start from a minimum beside that path, and every method's highest free energy is on that same path, which needn't be the lowest by the other methods. These calculations missed their check against measurements. ωB97M-V's barriers are 13 kJ/mol (17%) off on average for molecules in water, and order 49 of 53 clearly different pairs rightly, but its differences are about as far off as the measured ones are large. Against films' etch rates it's 27 kJ/mol (30%) off for Si, Ge and their compounds, and 44 (54%) too low for metals' oxides. It orders only 24 of 35 clear pairs of films rightly, and wrongly makes nitride faster than silica in dilute HF, and Ge slower than Si in H₂O₂.", "A metal starts with at most four neighbours here, fewer than it has in many solids, and so may react far more easily than its film. Its levels include its uptake of water, which is taken to be fast, so they aren't like for like with a nonmetal's. It can take up only the case's own few waters, which it shares with any second metal, so it may still have too few.", {"for": ["OH⁻", "H₃O⁺ (hydrolysis)"], "about": "Water's own path also runs in such a bath, so a barrier above water's doesn't mean that this etchant slows the step."}, {"for": ["HF with H₃O⁺", "HCl"], "about": "The etchant's parts start together, and the cost of bringing them together from a dilute bath is left out."}], "members": [{"member": "water", "ωB97M-V": -17.8, "PBE0-D3(BJ)": -17.3, "r²SCAN-D4": -31.2, "LC-ωPBE-D3(BJ)": -15.1, "ωB97M-V in C-PCM": -27.9}, {"member": "OH⁻", "ωB97M-V": -73.3, "PBE0-D3(BJ)": -63.6, "r²SCAN-D4": -79.7, "LC-ωPBE-D3(BJ)": -64.0, "ωB97M-V in C-PCM": -94.4}, {"member": "H₃O⁺ (hydrolysis)", "ωB97M-V": -26.7, "PBE0-D3(BJ)": -18.8, "r²SCAN-D4": -37.8, "LC-ωPBE-D3(BJ)": -19.0, "ωB97M-V in C-PCM": -32.5}, {"member": "HF", "ωB97M-V": -40.1, "PBE0-D3(BJ)": -30.6, "r²SCAN-D4": -49.8, "LC-ωPBE-D3(BJ)": -34.5, "ωB97M-V in C-PCM": -50.2}, {"member": "F⁻", "ωB97M-V": -31.2, "PBE0-D3(BJ)": -23.5, "r²SCAN-D4": -42.5, "LC-ωPBE-D3(BJ)": -20.8, "ωB97M-V in C-PCM": -54.9}, {"member": "HF₂⁻", "ωB97M-V": -25.6, "PBE0-D3(BJ)": -15.7, "r²SCAN-D4": -42.8, "LC-ωPBE-D3(BJ)": -15.9, "ωB97M-V in C-PCM": -38.1}, {"member": "HF with H₃O⁺", "ωB97M-V": -75.5, "PBE0-D3(BJ)": -51.1, "r²SCAN-D4": -76.3, "LC-ωPBE-D3(BJ)": -61.7, "ωB97M-V in C-PCM": -74.9}, {"member": "H₃PO₄", "ωB97M-V": -43.1, "PBE0-D3(BJ)": -39.7, "r²SCAN-D4": -65.9, "LC-ωPBE-D3(BJ)": -41.4, "ωB97M-V in C-PCM": -36.7}, {"member": "HCl", "ωB97M-V": -59.6, "PBE0-D3(BJ)": -34.6, "r²SCAN-D4": -57.5, "LC-ωPBE-D3(BJ)": -44.4, "ωB97M-V in C-PCM": -71.2}, {"member": "H₂O₂, keeping its O–O bond", "ωB97M-V": -11.0, "PBE0-D3(BJ)": -12.6, "r²SCAN-D4": -34.7, "LC-ωPBE-D3(BJ)": -9.6, "ωB97M-V in C-PCM": -16.7}, {"member": "oxalic acid", "ωB97M-V": -61.6, "PBE0-D3(BJ)": -48.6, "r²SCAN-D4": -74.0, "LC-ωPBE-D3(BJ)": -53.5, "ωB97M-V in C-PCM": -64.7}], "agreement": {"margin": 4.0, "all methods": {"on_each_member's_sign": {"agree": 11, "disagree": 0}, "on_each_pair's_order": {"agree": 37, "disagree": 5, "too_close_to_tell": 13}}, "PBE0-D3(BJ) against ωB97M-V": {"on_each_member's_sign": {"agree": 11, "disagree": 0}, "on_each_pair's_order": {"agree": 45, "disagree": 1, "too_close_to_tell": 9}, "mean_difference": 9.95, "mean_absolute_difference_as_percent_of_the_mean_size": 24.2, "mean_absolute_difference_in_changes_between_members_as_percent_of_their_mean_size": 36.1}, "r²SCAN-D4 against ωB97M-V": {"on_each_member's_sign": {"agree": 11, "disagree": 0}, "on_each_pair's_order": {"agree": 46, "disagree": 1, "too_close_to_tell": 8}, "mean_difference": -11.5, "mean_absolute_difference_as_percent_of_the_mean_size": 28.1, "mean_absolute_difference_in_changes_between_members_as_percent_of_their_mean_size": 35.3}, "LC-ωPBE-D3(BJ) against ωB97M-V": {"on_each_member's_sign": {"agree": 11, "disagree": 0}, "on_each_pair's_order": {"agree": 47, "disagree": 0, "too_close_to_tell": 8}, "mean_difference": 7.78, "mean_absolute_difference_as_percent_of_the_mean_size": 18.4, "mean_absolute_difference_in_changes_between_members_as_percent_of_their_mean_size": 20.6}, "ωB97M-V in C-PCM against ωB97M-V": {"on_each_member's_sign": {"agree": 11, "disagree": 0}, "on_each_pair's_order": {"agree": 47, "disagree": 2, "too_close_to_tell": 6}, "mean_difference": -8.79, "mean_absolute_difference_as_percent_of_the_mean_size": 23.8, "mean_absolute_difference_in_changes_between_members_as_percent_of_their_mean_size": 38.6}}}, {"quantity": "the free energy of the whole reaction with the neutral reagent, between separate molecules with no explicit water at 25 °C, in kJ/mol", "methods_and_checks": ["Each cluster is a free molecule, whose name gives the bond that breaks after a dash, or as atoms 1 and 2 of its SMILES, and one step's rate isn't a film's etch rate. The functionals' values are def2-TZVPD single points by PySCF 2.15.1, in SMD water unless another continuum is named, on B3LYP-D4's structures, which a learned potential proposed, and with B3LYP-D4's vibrations. Any CCSD(T) is Psi4 1.11's DLPNO, with MP2's correction to the basis limit and ωB97M-V's solvation. The separate reactants are the cluster alone, and the etchant with its waters, each at 1 mol/L but for water, which is pure.", "Against eight measured equilibria, ωB97M-V's net reactions are 28 kJ/mol (109%) too favourable for the four in which HF replaces a borate's OH, and 6 (47%) off on average for the rest.", {"for": ["HF"], "about": "Against the NBS tables (Wagman et al., J. Phys. Chem. Ref. Data 11, Suppl. 2, 1982), ωB97M-V in SMD hydrates a lone HF 14 kJ/mol (43%) too weakly, and a water 4 kJ/mol (16%) too strongly, which by itself makes the side with HF too high."}], "members": [{"member": "water", "ωB97M-V": -2.6, "PBE0-D3(BJ)": 0.6, "r²SCAN-D4": 1.3, "LC-ωPBE-D3(BJ)": -0.8, "CCSD(T)": -0.9, "ωB97M-V in C-PCM": 2.8}, {"member": "HF", "ωB97M-V": -26.7, "PBE0-D3(BJ)": -22.5, "r²SCAN-D4": -25.0, "LC-ωPBE-D3(BJ)": -26.4, "CCSD(T)": -21.6, "ωB97M-V in C-PCM": -17.7}, {"member": "H₃PO₄", "ωB97M-V": -6.1, "PBE0-D3(BJ)": -5.0, "r²SCAN-D4": -2.2, "LC-ωPBE-D3(BJ)": -6.8, "CCSD(T)": -5.0, "ωB97M-V in C-PCM": 4.4}, {"member": "HCl", "ωB97M-V": -56.3, "PBE0-D3(BJ)": -58.2, "r²SCAN-D4": -53.5, "LC-ωPBE-D3(BJ)": -52.5, "CCSD(T)": -53.6, "ωB97M-V in C-PCM": -47.3}, {"member": "H₂O₂, keeping its O–O bond", "ωB97M-V": 18.3, "PBE0-D3(BJ)": 21.0, "r²SCAN-D4": 17.4, "LC-ωPBE-D3(BJ)": 21.9, "CCSD(T)": 19.5, "ωB97M-V in C-PCM": 23.4}, {"member": "oxalic acid", "ωB97M-V": -4.6, "PBE0-D3(BJ)": -2.1, "r²SCAN-D4": -3.2, "LC-ωPBE-D3(BJ)": -2.7, "CCSD(T)": -1.9, "ωB97M-V in C-PCM": 0.0}], "agreement": {"margin": 4.0, "all methods": {"on_each_member's_sign": {"agree": 3, "disagree": 1, "too_close_to_tell": 2}, "on_each_pair's_order": {"agree": 12, "disagree": 1, "too_close_to_tell": 2}}, "PBE0-D3(BJ) against ωB97M-V": {"on_each_member's_sign": {"agree": 4, "disagree": 0, "too_close_to_tell": 2}, "on_each_pair's_order": {"agree": 12, "disagree": 0, "too_close_to_tell": 3}, "mean_difference": 1.97, "mean_absolute_difference_as_percent_of_the_mean_size": 13.6, "mean_absolute_difference_in_changes_between_members_as_percent_of_their_mean_size": 8.3}, "r²SCAN-D4 against ωB97M-V": {"on_each_member's_sign": {"agree": 3, "disagree": 0, "too_close_to_tell": 3}, "on_each_pair's_order": {"agree": 12, "disagree": 0, "too_close_to_tell": 3}, "mean_difference": 2.13, "mean_absolute_difference_as_percent_of_the_mean_size": 12.7, "mean_absolute_difference_in_changes_between_members_as_percent_of_their_mean_size": 7.3}, "LC-ωPBE-D3(BJ) against ωB97M-V": {"on_each_member's_sign": {"agree": 4, "disagree": 0, "too_close_to_tell": 2}, "on_each_pair's_order": {"agree": 12, "disagree": 0, "too_close_to_tell": 3}, "mean_difference": 1.78, "mean_absolute_difference_as_percent_of_the_mean_size": 10.6, "mean_absolute_difference_in_changes_between_members_as_percent_of_their_mean_size": 7.3}, "CCSD(T) against ωB97M-V": {"on_each_member's_sign": {"agree": 4, "disagree": 0, "too_close_to_tell": 2}, "on_each_pair's_order": {"agree": 12, "disagree": 0, "too_close_to_tell": 3}, "mean_difference": 2.42, "mean_absolute_difference_as_percent_of_the_mean_size": 12.7, "mean_absolute_difference_in_changes_between_members_as_percent_of_their_mean_size": 5.7}, "ωB97M-V in C-PCM against ωB97M-V": {"on_each_member's_sign": {"agree": 3, "disagree": 1, "too_close_to_tell": 2}, "on_each_pair's_order": {"agree": 12, "disagree": 0, "too_close_to_tell": 3}, "mean_difference": 7.27, "mean_absolute_difference_as_percent_of_the_mean_size": 38.0, "mean_absolute_difference_in_changes_between_members_as_percent_of_their_mean_size": 10.0}}}]}